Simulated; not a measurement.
{"material": "amorphous SiO₂/largely crystalline HfO₂ with an oxide layer of 75% Nb and 25% Ba", "family": "dipole layers between amorphous silica and largely crystalline hafnia", "design": {"dopant": "Nb", "codopant": "Ba", "share": 25}, "added_cations_1e14_per_cm2": {"Ba": 1.81, "Nb": 5.44}, "method": "Learned potentials made this structure. NEP89 quenched the two films, and PET-MAD relaxed them, and then, with every mass set to 25 u, melted the middle of the stack at 5000 K, held it at 3200 K for 4.5 ps, cooled it to 1400 K in 9 ps and then to 100 K, and relaxed it. r²SCAN at 500 eV (PAW, Γ point, dipole correction) then relaxed it for up to 12 steps, towards 0.12 eV/Å. Atoms tagged 0 stayed where the potentials put them, and those tagged 2 moved as one body. The undoped stacks' and crystalline oxides' values were calculated beforehand in the DFT code, with the same PAW files. A threshold shift is the vacuum step of a blank, which is the same stack with a layer of HfO₂, less this stack's.", "check_against_measurements": "This method missed its check: for six elements, differences between mean shifts were 0.32 V off, where 0.25 was allowed and predicting no change gives 0.44. That supports a large change's direction, and not its size. The other quantities are unchecked. No measured shift was compared for Ba. No measured shift was compared for Nb.", "limits": "There is no silicon channel, gate metal or fixed charge, and the layer was put at the interface by hand. The potentials have no explicit long-range electrostatics. PET-MAD's energies favour large dipoles more than r²SCAN's do, so it probably exaggerates differences between layers. The slab's free faces can set its gap. The melt's height is fixed by an assumed volume for each oxide, which the added thickness mostly repeats.", "note": "This is one small glass. Its step scatters from glass to glass by 0.6 to 1.2 V, depending on the layer, so only the mean of many is a prediction. A state's shares are as the DFT code divides it among the atoms, and another division would give other shares.", "zero_of_the_shifts": "The blank only adds HfO₂ to HfO₂, which should shift nothing, yet its vacuum step lies 0.26 ± 0.05 V from that of the stack with no layer, for an unknown cause. So the zero of these shifts is unsure by about that much, and those from the blank were mostly more negative than the measured ones.", "threshold_shift_of_all_cells_V": {"mean": -0.672, "standard_error": 0.066, "cells": 127, "mean_from_the_stack_with_no_layer": -0.406}, "r2SCAN": {"vacuum_step_hafnia_less_silica_eV": 0.583, "slab_gap_eV": 3.402, "highest_filled_state_shares": {"O": 0.95, "Si": 0.0, "Hf": 0.05, "Nb": 0.0, "Ba": 0.0}, "lowest_empty_state_shares": {"O": 0.61, "Si": 0.38, "Hf": 0.0, "Nb": 0.0, "Ba": 0.0}, "threshold_shift_V": -1.548, "largest_force_left_eV_per_angstrom": 0.114, "dopants": {"Ba": {"effective_coordination_number": 5.84, "oxygen_bond_angstrom": 2.719, "share_of_its_oxygens_on_Si": 0.43, "share_of_its_oxygens_on_Hf": 0.36}, "Nb": {"effective_coordination_number": 4.72, "oxygen_bond_angstrom": 1.925, "share_of_its_oxygens_on_Si": 0.23, "share_of_its_oxygens_on_Hf": 0.58}}, "Si_O_Si_bridges": 44, "oxygens_on_one_Si": 8, "O_O_bonds": 0}, "HSE06_on_that_structure": {"vacuum_step_hafnia_less_silica_eV": 0.515, "slab_gap_eV": 4.376}, "structure_from_the_learned_potentials": {"cell_angstrom": [10.5, 10.5, 30.0], "elements": "O Si Si Si O O O Si O O O O O O O Si O O Si Si O O Si O O Si O O Si O Si O Si O Si O O O Si O O O O O Si Si O O O Si O O O O Si O O Si O O O O O Si O Si O Si Si Si O O O O Hf O O O Hf Hf O Hf O Hf Hf O O Hf O O O O Hf O O O O Hf Hf O O O Hf O O Hf O O O O Hf O Hf Hf O O Hf Hf Hf O O O O O O O O O Hf O O Hf Hf Hf Hf O O O O Hf O O O O O O O O Nb O O Nb O O Nb O O O O O O O Ba O O Nb Nb Ba Nb", "tags": "0001010110010101001110110111000101111000000100001001010101111010110001011212121111122222121211121222222211212221121212112122121111212212112221111111111111111111111111111", "positions_angstrom": [[7.743, 0.365, 5.752], [9.655, 6.299, 8.371], [7.18, 1.645, 6.627], [8.425, 5.638, 11.195], [1.966, 5.513, 5.954], [2.661, 7.804, 11.102], [10.245, 7.582, 7.586], [2.54, 9.318, 10.536], [2.497, 3.539, 9.844], [6.762, 8.245, 5.557], [7.498, 1.3, 8.205], [1.778, 1.788, 11.409], [8.402, 5.485, 7.72], [5.915, 0.209, 12.687], [0.429, 5.288, 8.292], [0.758, 0.735, 12.168], [3.124, 0.401, 6.978], [3.268, 7.054, 7.716], [0.968, 0.227, 15.356], [2.687, 6.806, 12.4], [6.855, 5.995, 11.433], [9.973, 4.476, 6.0], [5.413, 6.708, 11.329], [5.623, 8.241, 11.722], [5.882, 6.712, 7.545], [0.22, 5.344, 13.051], [7.673, 9.63, 14.612], [6.829, 10.098, 10.347], [1.796, 0.036, 7.848], [5.55, 1.588, 6.428], [4.544, 6.226, 8.303], [1.217, 9.892, 11.357], [3.195, 3.532, 8.395], [9.093, 6.412, 9.905], [9.66, 3.029, 11.542], [9.751, 1.413, 11.905], [8.366, 3.974, 11.213], [1.057, 1.199, 8.743], [6.973, 10.341, 8.754], [4.412, 6.795, 5.418], [4.245, 4.676, 7.92], [9.366, 8.758, 5.566], [4.045, 2.17, 8.503], [4.222, 6.097, 12.303], [7.913, 9.271, 6.146], [8.308, 4.665, 6.323], [7.144, 5.593, 5.519], [2.264, 9.379, 8.894], [10.341, 3.742, 12.86], [2.872, 6.86, 6.138], [5.365, 10.351, 8.396], [4.811, 6.443, 9.857], [7.734, 9.245, 7.795], [3.99, 10.079, 10.894], [6.051, 6.814, 5.933], [10.448, 3.135, 10.129], [7.751, 3.126, 6.297], [6.473, 0.148, 14.27], [0.945, 0.63, 13.748], [2.38, 7.455, 13.815], [9.965, 0.277, 15.962], [1.903, 3.441, 7.383], [9.41, 6.09, 12.406], [0.908, 4.65, 6.86], [1.588, 5.612, 12.181], [5.558, 9.814, 11.384], [0.64, 10.018, 6.877], [0.274, 8.526, 6.386], [4.538, 0.976, 7.545], [1.338, 2.357, 9.924], [1.712, 7.989, 5.748], [6.247, 4.353, 14.343], [0.721, 7.555, 20.901], [2.159, 5.73, 22.761], [9.892, 2.146, 20.43], [10.132, 2.234, 22.554], [6.047, 7.524, 20.947], [2.16, 9.23, 22.764], [4.612, 2.302, 20.398], [4.652, 5.762, 20.495], [6.032, 4.077, 20.698], [9.735, 5.694, 20.442], [3.191, 9.054, 19.036], [3.625, 9.229, 24.161], [6.29, 0.486, 23.059], [7.405, 2.237, 22.762], [4.877, 5.735, 22.577], [6.29, 7.484, 23.06], [1.714, 9.328, 15.502], [4.92, 0.483, 24.534], [9.954, 7.982, 15.861], [7.736, 3.986, 24.578], [9.942, 9.28, 20.385], [0.674, 5.704, 19.09], [0.723, 3.907, 20.928], [7.402, 9.235, 22.764], [3.829, 0.238, 17.465], [3.625, 2.228, 24.161], [8.882, 2.234, 24.142], [10.174, 7.484, 24.509], [7.734, 0.487, 24.577], [10.131, 5.733, 22.554], [3.624, 5.729, 24.159], [4.877, 9.234, 22.578], [3.653, 5.026, 15.797], [2.201, 0.468, 19.092], [2.477, 7.478, 24.577], [0.836, 0.426, 20.864], [2.477, 3.979, 24.577], [4.921, 7.48, 24.534], [1.045, 0.479, 23.042], [6.892, 1.685, 14.637], [1.906, 7.487, 19.218], [1.045, 3.979, 23.039], [4.67, 7.76, 16.663], [2.477, 0.479, 24.582], [7.333, 3.759, 18.914], [8.882, 5.733, 24.142], [1.911, 3.912, 19.244], [0.758, 2.135, 18.964], [10.176, 3.981, 24.51], [5.664, 6.428, 18.82], [10.173, 0.484, 24.51], [4.921, 3.983, 24.535], [3.226, 2.338, 18.851], [4.878, 2.236, 22.578], [6.021, 0.444, 20.913], [5.997, 2.148, 18.937], [4.585, 9.137, 20.516], [1.763, 1.399, 16.148], [2.16, 2.228, 22.763], [7.256, 0.474, 19.251], [1.045, 7.48, 23.039], [8.881, 9.233, 24.142], [8.53, 9.356, 16.42], [7.404, 5.734, 22.762], [6.882, 0.082, 17.108], [8.744, 3.9, 20.487], [7.735, 7.484, 24.576], [6.29, 3.985, 23.06], [10.13, 9.234, 22.554], [3.53, 0.503, 20.597], [3.41, 7.345, 20.731], [8.744, 0.426, 20.724], [5.166, 10.138, 15.1], [4.56, 2.452, 15.688], [5.893, 9.201, 18.928], [3.465, 4.053, 20.672], [6.321, 3.256, 15.721], [3.283, 5.66, 18.72], [8.724, 7.548, 20.46], [1.175, 7.467, 15.465], [0.768, 9.245, 18.852], [5.66, 4.465, 17.32], [4.415, 5.951, 17.183], [7.848, 3.528, 16.826], [8.512, 2.066, 18.846], [1.624, 3.949, 17.161], [0.409, 5.734, 14.593], [8.555, 9.356, 18.71], [7.433, 7.752, 17.174], [1.95, 7.074, 17.048], [10.015, 3.132, 15.802], [2.214, 3.308, 14.293], [8.164, 5.719, 18.919], [2.791, 3.09, 15.966], [7.318, 7.492, 19.01], [4.244, 3.363, 12.81], [5.121, 9.656, 16.951]]}, "structure_after_r2SCAN": {"cell_angstrom": [10.5, 10.5, 30.0], "elements": "O Si Si Si O O O Si O O O O O O O Si O O Si Si O O Si O O Si O O Si O Si O Si O Si O O O Si O O O O O Si Si O O O Si O O O O Si O O Si O O O O O Si O Si O Si Si Si O O O O Hf O O O Hf Hf O Hf O Hf Hf O O Hf O O O O Hf O O O O Hf Hf O O O Hf O O Hf O O O O Hf O Hf Hf O O Hf Hf Hf O O O O O O O O O Hf O O Hf Hf Hf Hf O O O O Hf O O O O O O O O Nb O O Nb O O Nb O O O O O O O Ba O O Nb Nb Ba Nb", "tags": "0001010110010101001110110111000101111000000100001001010101111010110001011212121111122222121211121222222211212221121212112122121111212212112221111111111111111111111111111", "positions_angstrom": [[7.743, 0.365, 5.752], [9.655, 6.299, 8.371], [7.18, 1.645, 6.627], [8.395, 5.604, 11.143], [1.966, 5.513, 5.954], [2.58, 7.695, 10.933], [10.245, 7.582, 7.586], [2.503, 9.255, 10.515], [2.493, 3.519, 9.841], [6.762, 8.245, 5.557], [7.498, 1.3, 8.205], [1.696, 1.745, 11.374], [8.402, 5.485, 7.72], [5.87, 0.331, 12.522], [0.429, 5.288, 8.292], [0.64, 0.668, 12.064], [3.124, 0.401, 6.978], [3.268, 7.054, 7.716], [0.85, 0.065, 15.218], [2.606, 6.697, 12.228], [6.85, 6.013, 11.392], [9.973, 4.476, 6.0], [5.398, 6.701, 11.338], [5.582, 8.233, 11.759], [5.882, 6.712, 7.545], [0.205, 5.166, 12.935], [7.622, 9.62, 14.293], [6.819, 10.01, 10.313], [1.796, 0.036, 7.848], [5.55, 1.588, 6.428], [4.544, 6.226, 8.303], [1.171, 9.828, 11.296], [3.195, 3.532, 8.395], [9.076, 6.429, 9.88], [9.567, 2.964, 11.393], [9.655, 1.33, 11.668], [8.301, 3.942, 11.053], [1.057, 1.199, 8.743], [6.973, 10.341, 8.754], [4.412, 6.795, 5.418], [4.245, 4.676, 7.92], [9.366, 8.758, 5.566], [4.045, 2.17, 8.503], [4.159, 6.063, 12.22], [7.913, 9.271, 6.146], [8.308, 4.665, 6.323], [7.144, 5.593, 5.519], [2.264, 9.379, 8.894], [10.265, 3.604, 12.713], [2.872, 6.86, 6.138], [5.365, 10.351, 8.396], [4.829, 6.466, 9.838], [7.734, 9.245, 7.795], [3.947, 10.008, 10.857], [6.051, 6.814, 5.933], [10.42, 3.143, 10.02], [7.751, 3.126, 6.297], [6.433, 0.192, 14.1], [0.734, 0.526, 13.638], [2.206, 7.44, 13.561], [9.864, 0.074, 15.854], [1.903, 3.441, 7.383], [9.415, 5.985, 12.337], [0.908, 4.65, 6.86], [1.575, 5.434, 12.036], [5.522, 9.79, 11.348], [0.64, 10.018, 6.877], [0.274, 8.526, 6.386], [4.538, 0.976, 7.545], [1.309, 2.356, 9.907], [1.712, 7.989, 5.748], [6.084, 4.356, 13.931], [0.505, 7.446, 20.508], [1.948, 5.626, 22.351], [9.698, 2.048, 20.026], [9.921, 2.131, 22.144], [5.852, 7.412, 20.516], [1.949, 9.127, 22.354], [4.406, 2.184, 20.001], [4.455, 5.654, 20.09], [5.82, 3.994, 20.3], [9.524, 5.603, 20.057], [3.056, 8.925, 18.549], [3.414, 9.125, 23.751], [6.079, 0.382, 22.65], [7.194, 2.134, 22.352], [4.666, 5.632, 22.167], [6.079, 7.38, 22.65], [1.641, 9.195, 15.314], [4.709, 0.379, 24.124], [9.851, 7.82, 15.575], [7.524, 3.882, 24.168], [9.759, 9.184, 19.988], [0.453, 5.619, 18.696], [0.502, 3.812, 20.526], [7.191, 9.132, 22.355], [3.783, 0.237, 17.136], [3.414, 2.125, 23.752], [8.671, 2.131, 23.732], [9.963, 7.381, 24.099], [7.523, 0.384, 24.167], [9.92, 5.63, 22.144], [3.413, 5.626, 23.749], [4.666, 9.131, 22.168], [3.441, 4.963, 15.328], [2.017, 0.367, 18.622], [2.266, 7.375, 24.168], [0.63, 0.348, 20.431], [2.266, 3.876, 24.167], [4.71, 7.377, 24.125], [0.834, 0.376, 22.632], [6.896, 1.695, 14.53], [1.744, 7.376, 18.881], [0.834, 3.876, 22.63], [4.489, 7.643, 16.198], [2.266, 0.375, 24.172], [7.109, 3.68, 18.567], [8.671, 5.63, 23.732], [1.741, 3.84, 18.902], [0.54, 2.069, 18.53], [9.964, 3.877, 24.1], [5.425, 6.334, 18.377], [9.962, 0.38, 24.1], [4.71, 3.879, 24.126], [3.033, 2.263, 18.443], [4.667, 2.132, 22.169], [5.805, 0.328, 20.496], [5.818, 2.046, 18.56], [4.384, 9.046, 20.106], [1.646, 1.209, 16.06], [1.949, 2.124, 22.354], [7.07, 0.38, 18.845], [0.834, 7.377, 22.63], [8.67, 9.13, 23.732], [8.374, 9.162, 16.11], [7.193, 5.631, 22.353], [6.752, -0.069, 16.754], [8.531, 3.785, 20.092], [7.524, 7.38, 24.166], [6.079, 3.881, 22.65], [9.919, 9.13, 22.144], [3.316, 0.389, 20.141], [3.218, 7.274, 20.365], [8.54, 0.341, 20.298], [5.095, 10.08, 14.805], [4.423, 2.413, 15.135], [5.728, 9.098, 18.543], [3.266, 3.923, 20.328], [6.133, 3.344, 15.371], [3.07, 5.541, 18.434], [8.514, 7.46, 20.092], [1.076, 7.329, 15.215], [0.611, 9.13, 18.468], [5.25, 4.3, 16.968], [4.073, 5.895, 16.774], [7.606, 3.727, 16.515], [8.334, 1.99, 18.374], [1.532, 3.892, 16.833], [0.436, 5.573, 14.451], [8.375, 9.214, 18.339], [7.232, 7.604, 16.784], [1.951, 6.9, 16.756], [9.785, 2.747, 16.081], [1.97, 3.042, 14.096], [7.938, 5.633, 18.583], [2.665, 2.919, 15.711], [7.11, 7.386, 18.647], [3.988, 3.297, 12.598], [4.946, 9.517, 16.623]]}, "run_times": ["melt and quench of 2 cells with the learned potential PET-MAD, 64 runs (169 atoms): 2,236 to 5,344 s each on 4 vCPUs (AMD EPYC, Intel Xeon).", "r²SCAN relaxation, 127 runs (169 atoms): 127 to 1,087 s each on 16 vCPUs (AMD EPYC, Intel Xeon).", "HSE06 single point, 4 runs (169 atoms): 777 to 958 s each on 16 vCPUs (Intel Xeon)."]}